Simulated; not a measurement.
{"formula": "Rb3Ag4Br9", "space_group": "R-3m", "property": "electric field gradients and quadrupole couplings", "method": {"name": "r²SCAN+rVV10", "program": "dft", "known_error": "In our tests on 74 crystals, 83 quadrupole couplings of various elements lay typically 10% from the measured ones, and within 25% four times in five, though small ones can be far off."}, "notes": ["The gradients are for atoms at rest. Vzz is the tensor's principal value of largest size. A coupling is the size of eQVzz/h, for the isotope's tabulated quadrupole moment Q (Stone, IAEA, INDC(NDS)-0833, 2021). A site's number counts its element's sites in the structure's order."], "caution": "The crystal's structure or ground state is in some doubt; see the notes after the results.", "values": {"sites": {"Rb1": {"Vzz_1e21_V_per_m2": 1.07, "asymmetry": 0.0, "isotope": "87Rb", "quadrupole_coupling_size_MHz": 3.47, "highest_NQR_line_MHz": 1.73}, "Rb2": {"Vzz_1e21_V_per_m2": 1.97, "asymmetry": 0.0, "isotope": "87Rb", "quadrupole_coupling_size_MHz": 6.37, "highest_NQR_line_MHz": 3.19}, "Ag1": {"Vzz_1e21_V_per_m2": -0.9, "asymmetry": 0.0}, "Ag2": {"Vzz_1e21_V_per_m2": -0.07, "asymmetry": 0.0}, "Br1": {"Vzz_1e21_V_per_m2": 36.8, "asymmetry": 0.0, "Vzz_axis": "towards a neighbouring Ag", "isotope": "79Br", "quadrupole_coupling_size_MHz": 274, "highest_NQR_line_MHz": 137}, "Br2": {"Vzz_1e21_V_per_m2": 24.9, "asymmetry": 0.46, "Vzz_axis": "towards a neighbouring Ag", "isotope": "79Br", "quadrupole_coupling_size_MHz": 186, "highest_NQR_line_MHz": 96.0}}}, "structure": {"cell": {"a": 7.433, "c": 30.573}, "sites": [["Rb", "3a", 0, 0, 0], ["Rb", "6c", 0, 0, 0.4223], ["Ag", "6c", 0, 0, 0.1669], ["Ag", "6c", 0, 0, 0.28], ["Br", "9e", 0.5, 0, 0], ["Br", "18h", 0.1635, 0.8365, 0.8937]], "relaxed_in": "r²SCAN+rVV10", "starting_structure": "a calculated one from the Alexandria database"}, "ground_state": {"method": "r²SCAN+rVV10", "program": "dft", "energy_above_hull_meV_per_atom": 33, "magnetic_order": "none"}, "notes_on_the_results": {"notes": ["By Löwdin's projections, Br1's p orbital along the axis of Vzz holds 1.66 electrons, and the two across it 1.95 each on average; Br2's p orbital along the axis of Vzz holds 1.72 electrons, and the two across it 1.92 each on average. These counts move charge from anions to cations, so they compare only between sites with like neighbours, and to about 0.03 electron. In our tests such counts followed large changes of a gradient, but not always those of about 10%.", "At Rb1, Rb2, Ag1 and Ag2, a coarser mesh of k-points may change the gradient by up to a quarter, or by 0.04 × 10²¹ V/m² where it is small.", "The remaining notes are on the crystal's structure and ground state.", "The crystal's relaxation began in space group R32 with 16 atoms in the primitive cell, and ended within 0.03 Å of the higher symmetry of space group R-3m.", "By the formula's charges, there are holes on its Ag or its anions, which r²SCAN+rVV10 may spread too far. So the real crystal may have moments or a gap, as most other salts with such holes do in our calculations."]}, "run_times": {"this_property": ["r²SCAN+rVV10 single point with electric field gradients, 2 runs (16 atoms): 21 s (196 k-points) and 51 s (500 k-points) on 16 vCPUs (Intel Xeon).", "r²SCAN+rVV10 single point (16 atoms, 196 k-points): 36 s on 16 vCPUs (Intel Xeon).", "Together these used 29 vCPU-minutes."]}}